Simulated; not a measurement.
{"formula": "CrPd", "space_group": "Pnma", "property": "magnetic ground state among collinear orders", "method": {"name": "r²SCAN", "program": "dft", "known_error": "On metals of V to Ni other than oxides and halides in our tests, it told rightly whether a magnet has a net moment or is an antiferromagnet in 82 of 96, made strong magnets' net moments 14% too large on average, and gave moments to 13 of 22 that have no magnetic order. Its competing phases and elements may have used any of our builds. Put on one zero, their energies agreed within 0.13 meV per atom in nine of ten, but about one magnetic run in fifty ended in another state."}, "notes": ["The moments are spins alone, and a site's is that within a sphere whose radius is about 0.4 of its atom's shortest bond.", "A label such as Cr1 counts that element's sites, in the structure's order.", "r²SCAN puts the magnetic metals Cr, Fe and Co too low in energy beside many of their compounds, so one that has been made can seem unstable, most of all where that element is among its competing phases.", "Plain r²SCAN's moments in the antiferromagnetic metals that we tested were about right where the measured ones are large, but 1 to 2 μB too high where those are about 2 μB or less. Plain r²SCAN also gives moments, small or large, to many metals that have no magnetic order.", "r²SCAN's large moments on Cr made several metals' volumes over 5% too large in our tests."], "caution": "Some of these results are doubtful; see the notes after them.", "values": {"magnetic_order": "antiferromagnetic", "kind_of_order_is_decided_in_this_method": true, "net_moment_μB_per_formula_unit": 0.0, "site_moments_μB": {"Cr1": [3.39, -3.39], "Cr2": [3.41, -3.41], "Pd1": [0.05, -0.05]}, "list_of_orders": [{"order": "the ground state's order (spins opposed in all of the Cr1–Cr2 pairs at 2.72 Å, half at 2.82 Å, all at 2.85 Å and 3/5 at 4.68 Å)", "energy_meV_per_magnetic_atom": -386}, {"order": "spins opposed in all of the Cr1–Cr2 pairs at 2.72 Å, all at 2.82 Å, all at 2.85 Å and all at 4.68 Å", "energy_meV_per_magnetic_atom": -367}, {"order": "spins opposed in all of the Cr1–Cr2 pairs at 2.72 Å, all at 2.82 Å, none at 2.85 Å and 2/5 at 4.68 Å", "energy_meV_per_magnetic_atom": -350}, {"order": "spins opposed in none of the Cr1–Cr2 pairs at 2.72 Å, all at 2.82 Å, none at 2.85 Å and 4/5 at 4.68 Å", "energy_meV_per_magnetic_atom": -338}, {"order": "parallel spins", "energy_meV_per_magnetic_atom": 0}]}, "structure": {"cell": {"a": 9.689, "b": 4.484, "c": 5.447}, "sites": [["Cr", "4c", 0.0782, 0.25, 0.2321], ["Cr", "4c", 0.3265, 0.25, -0.0023], ["Pd", "4c", 0.0761, 0.25, 0.7308], ["Pd", "4c", 0.3283, 0.25, 0.4953]], "relaxed_in": "r²SCAN", "starting_structure": "a calculated one from the Alexandria database"}, "ground_state": {"method": "r²SCAN", "program": "dft", "energy_above_hull_meV_per_atom": 48}, "notes_on_the_results": {"notes": ["By their coarse meshes of k-points, the list's energies can be several meV off.", "The crystal lies 48 meV per atom above another structure of this formula, one built by analogy with a form of CrPt, in space group P4/mmm.", "Spins are opposed in all of the Cr1–Cr2 pairs at 2.72 Å and in half at 2.82 Å.", "This is the lowest state found from 66 collinear starts. The list's distances and energies, per Cr, are from rougher runs with fewer k-points, on one structure close to the final one. With the two compared states relaxed and with the full k-points, this state lies 355 meV per Cr below parallel spins. The list leaves out further states, from −331 up.", "By our own fit to the orders' energies, the couplings compete. So a non-collinear order, which this search leaves out, may be lower.", "In its magnetic order, a distortion strains the crystal by up to 0.7% and shifts atoms by up to 0.04 Å, which is averaged out in the structure that is given."]}}